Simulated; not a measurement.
{"formula": "LaAc3Cr4O12", "space_group": "Pm", "property": "orbital make-up of the electronic states", "method": {"name": "r²SCAN+U (U = 1 eV on Cr), with Löwdin's projections of the states", "program": "our DFT code", "known_error": "In our tests on eleven compounds of Cr to Ni, VASP's U, which acts on other orbitals than our DFT code's, gave the d states 1 to 9 points more of the valence edge, in one made the lowest empty state another band's, and moved the d states' centre up by up to 0.4 eV and the anion's p down by up to 0.6 in the five where those were compared, while another choice of orbitals often changes a share by 10 to 60% of itself."}, "notes": ["Our DFT code projects the states on free atoms' orbitals, made orthogonal by Löwdin's method, and our own script averages over energy, so counts and shares are approximate.", "A shell's centre is the mean energy of the middle 80% of its filled states, over all its element's atoms, and its marks are the means around their 10% and 90% points. Its count includes its share of the bonds, so a formally empty shell has one too.", "What a shell has below the lowest energy that is counted, as in the 2s bands of N, O and F, is left out, so its count can be short.", "Energies are from the valence-band top, and states are counted down to −12 eV. A shell may have gaps between its marks, so its centre is a mean and needn't be a level. Weight in a distant band can pull a mark far out, and the centre too.", "The U lowers the filled states of the shell that it acts on and raises the empty ones, so these figures depend on its size.", "The shares of the highest filled and the lowest empty state are means over any states that are degenerate with them. Those within 0.3 eV can differ, since a flatter band nearby can outweigh that state.", "The rest of the states lies in shells that aren't named, such as most elements' outer s, or in no orbital, as between the atoms. Most metals' empty p shells aren't projected on, so their neighbours' counts and shares take in part of that weight.", "The d shells of La and Ac are wide enough to take in part of the neighbours' states, so their weight in the filled states can be too high.", "The f shell of La is empty in the free atom, so its count is mixed in from other states, and its weight in the filled states depends much on the projection.", "The f shell of Ac is empty in the free atom, so its count is mixed in from other states, and its weight in the filled states depends much on the projection.", "The values leave out spin–orbit coupling.", "The remaining notes are on the crystal's structure and ground state.", "In our tests on oxides, the gap in r²SCAN with a U missed measured ones by 0.5 eV on average, and was about as often too wide as too narrow.", "r²SCAN+U can choose the wrong magnetic order, or give one to a crystal that really has none."], "values": {"filled_shells": {"La 5d": {"electrons_per_atom": 1.1, "centre_eV": -3.45, "lower_mark_eV": -5.1, "upper_mark_eV": -1.1}, "La 4f": {"electrons_per_atom": 0.2, "centre_eV": -2.52, "lower_mark_eV": -4.5, "upper_mark_eV": -0.7}, "Cr 3d": {"electrons_per_atom": 4.1, "centre_eV": -2.31, "lower_mark_eV": -4.8, "upper_mark_eV": -0.2}, "Ac 6d": {"electrons_per_atom": 1.1, "centre_eV": -3.54, "lower_mark_eV": -5.1, "upper_mark_eV": -1.2}, "Ac 5f": {"electrons_per_atom": 0.4, "centre_eV": -3.09, "lower_mark_eV": -5.2, "upper_mark_eV": -1.2}, "O 2p": {"electrons_per_atom": 4.9, "centre_eV": -3.11, "lower_mark_eV": -5.0, "upper_mark_eV": -1.2}}, "shares_within_0.3_eV_of_the_valence_band_top_percent": {"Cr 3d": 58, "O 2p": 36, "Ac 6d": 2, "Ac 5f": 1, "La 5d": 1, "the rest": 2}, "shares_within_0.3_eV_of_the_conduction_band_bottom_percent": {"Cr 3d": 82, "O 2p": 6, "Ac 6d": 1, "La 4f": 1, "La 5d": 1, "Ac 5f": 1, "the rest": 9}, "shares_of_the_highest_filled_state_percent": {"Cr 3d": 57, "O 2p": 38, "Ac 6d": 2, "Ac 5f": 1, "La 5d": 1, "the rest": 1}, "shares_of_the_lowest_empty_state_percent": {"Cr 3d": 82, "Ac 6d": 6, "O 2p": 3, "La 5d": 3, "the rest": 7}}, "structure": {"cell": {"a": 5.553, "b": 7.842, "c": 5.584, "beta": 90.31}, "sites": [["La", "1a", 0.0089, 0, 0.0008], ["Cr", "2c", 0.0176, 0.2481, 0.5006], ["Cr", "2c", 0.5174, 0.2481, 0.0012], ["Ac", "1a", 0.5136, 0, 0.5021], ["Ac", "1b", 0.0215, 0.5, 0.0015], ["Ac", "1b", 0.5219, 0.5, 0.4972], ["O", "1a", 0.0039, 0, 0.4439], ["O", "1a", 0.5419, 0, 0.0437], ["O", "1b", 0.0319, 0.5, 0.5436], ["O", "1b", 0.502, 0.5, 0.9571], ["O", "2c", 0.2552, 0.2147, 0.7631], ["O", "2c", 0.2755, 0.2641, 0.2589], ["O", "2c", 0.7627, 0.2314, 0.746], ["O", "2c", 0.7741, 0.2788, 0.2446]], "relaxed_in": "r²SCAN+U (U = 1 eV on Cr)", "starting_structure": "a guess, made by putting other elements into another crystal's structure, and relaxing or resizing it with learned potentials"}, "ground_state": {"method": "r²SCAN+U", "program": "our DFT code", "energy_above_hull_meV_per_atom": 4, "magnetic_order": "antiferromagnetic"}, "run_times": {"this_property": ["Our DFT code, r²SCAN+U single point with density of states (20 atoms, 100 k-points, 700-point k-mesh for the density of states, spin-polarised): 19 min on 16 vCPUs (Intel Xeon)."]}}